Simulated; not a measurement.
{"formula": "SrAu9Al2", "space_group": "I4_1/amd", "property": "plasma frequency and Fermi velocity", "method": {"name": "r²SCAN", "program": "The DFT code and BoltzTraP2 26.3.1", "known_error": "In our tests on 28 metals, its plasma frequencies missed the measured ones by 13% in the median and were mostly too high, most of all in the magnets Fe and FeSn, at 1.7 and 2.6 times the measured."}, "notes": ["BoltzTraP2 interpolated the bands from 2376 irreducible k-points. The sums over the Fermi surface are at 300 K, without spin–orbit coupling. The plasma frequency is Drude's, unscreened. All electrons are taken to have one mean free path λ, which isn't calculated. Correlations that make electrons heavier are left out."], "values": {"plasma_frequency_eV": 4.52, "rms_fermi_velocity_1e5_m_per_s": 6.7, "resistivity_times_mean_free_path_1e-16_ohm_m2": 17.5, "lowest_plasma_frequency_eV": 4.36, "highest_plasma_frequency_eV": 4.84, "resistivity_times_mean_free_path_along_best_axis_1e-16_ohm_m2": 15.4, "resistivity_times_mean_free_path_along_worst_axis_1e-16_ohm_m2": 18.8}, "structure": {"origin_choice": 2, "cell": {"a": 11.241, "c": 7.186}, "sites": [["Sr", "4a", 0, 0.75, 0.125], ["Au", "4b", 0, 0.25, 0.375], ["Au", "32i", 0.1208, 0.0499, 0.1832], ["Al", "8d", 0, 0, 0.5]], "relaxed_in": "r²SCAN", "starting_structure": "a calculated one from the Alexandria database"}, "ground_state": {"method": "r²SCAN", "program": "dft", "energy_above_hull_meV_per_atom": 21, "magnetic_order": "none"}, "notes_on_the_results": {"notes": ["The plasma frequency is 4.36 eV in the ab plane and 4.84 along c, with a root mean square of 4.52. On their own k-mesh, these sums have 0.33 states per eV and atom at the Fermi level.", "The resistivity times λ is 18.8 × 10⁻¹⁶ Ω m² in the ab plane and 15.4 along c, with a harmonic mean of 17.5."]}, "run_times": {"this_property": ["r²SCAN single point with band energies, 16 runs (24 atoms, 96 k-points): from 22 s (bands at 29 k-points) to 4.3 min (bands at 320 k-points) on 16 vCPUs, summing to 32 min.", "BoltzTraP2, band interpolation and Boltzmann transport, 6 runs (24 atoms): from 4 s (12 bands, 29 irreducible k-points) to 47 s (12 bands, 2,376 irreducible k-points) on 4 vCPUs (AMD EPYC), summing to 84 s.", "Together these used 8.7 vCPU-hours."]}}